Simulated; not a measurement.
{"formula": "SnReO4Cl", "space_group": "Pmn2_1", "property": "Bader charges", "method": {"name": "r²SCAN+rVV10, with Bader's analysis of the density", "program": "our DFT code", "known_error": "In our tests on over 100 crystals, our DFT code's and VASP's mean charges of an element differed by 0.01 e in the median, and by about 0.3 e at most, in perchlorates, where our DFT code's match a calculation with all the electrons."}, "notes": ["Sites are numbered by element in the order of the structure's list, and are given only where an element's atoms differ by 0.05 e or more.", "A Bader charge is not an oxidation state: in a salt it's usually smaller, and in an alloy it also counts how the atoms share the space.", "Our own script averages the atoms' charges, and gives any maximum of the density on a bond between two like atoms of a non-metal or metalloid to those atoms.", "The values leave out spin–orbit coupling.", "The remaining notes are on the crystal's structure and ground state.", "The gap in r²SCAN+rVV10 is typically 20 to 30% too narrow, by our tests."], "values": {"mean_charges_e": {"Sn": 1.52, "Re": 2.97, "O": -0.95, "Cl": -0.68}, "charges_of_unlike_sites_e": {"O1": -0.9, "O2": -0.89, "O3": -1.01}, "mean_basin_volumes_Å3": {"Sn": 21.2, "Re": 10.9, "O": 15.0, "Cl": 28.3}}, "structure": {"cell": {"a": 5.675, "b": 9.383, "c": 4.524}, "sites": [["Sn", "2a", 0, 0.1755, 0], ["Re", "2a", 0, 0.6343, 0.0558], ["O", "2a", 0, 0.4599, 0.1705], ["O", "2a", 0, 0.6312, 0.6783], ["O", "4b", 0.2555, 0.7229, 0.1685], ["Cl", "2a", 0, 0.9629, 0.6349]], "relaxed_in": "r²SCAN+rVV10", "starting_structure": "a calculated one, made by putting other elements into a structure from the Materials Project or the Crystallography Open Database and relaxing it with the learned potential PET-OMat"}, "ground_state": {"method": "r²SCAN+rVV10", "program": "our DFT code", "energy_above_hull_meV_per_atom": 97, "magnetic_order": "none"}, "run_times": {"this_property": ["Our DFT code, r²SCAN+rVV10 single point with Bader charges (14 atoms, 150 k-points): 55 s on 4 vCPUs (Intel Xeon)."]}}